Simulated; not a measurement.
{"film": "amorphous In–Zn oxide (In:Zn = 2:1)", "defect": "an oxygen vacancy", "method": "Plane-wave PAW DFT in VASP 6.6.1, with the potentials In_d, Ga_d_GW, Zn, O and H, at 450 eV, in a periodic amorphous cell of about 72 metal atoms, made self-consistent at the one k-point (¼, ¼, ¼). Each run begins with a rough one in PBEsol, which in a charged cell gives a BRMIX warning, as it starts from neutral atoms. Every run is a single point at a structure that r²SCAN relaxed in our DFT code, in a cell that a learned potential had quenched. A defect's structure is a minimum from a search about one site. It needn't be the lowest there, nor its charge the stable one. The cell has one defect for about 100 O, and a uniform background cancels any charge. Its O are matched to the perfect film's by the least movement, which also names any vacant site, and a distance from the defect is from the nearest of that site and its H. r²SCAN and LAK are meta-GGAs, and HSE06 is a screened hybrid. A quadrupole coupling, as NMR sees it, is C_Q = eQV_zz/h, where V_zz is the largest principal value in size of the electric field gradient at the nucleus, with the atoms at rest and no spin. η is that tensor's asymmetry, from 0 to 1, and near 1 the sign of C_Q means little. Q is 2.85783 for ²H, −25.58 for ¹⁷O, 772 for ¹¹⁵In, 107 for ⁷¹Ga and 122 for ⁶⁷Zn, in mb (Pyykkö, Mol. Phys. 116, 1328, 2018), the last good to 8%. The cores are frozen, so their polarisation is left out. The atoms described are any H, any hydroxyl's O, the nearest metal to any H on metal and, where electrons are trapped, the nearby metal or pair of metals whose spheres gain most s electrons in r²SCAN. Beside an H, those must also match the metals that hold the electrons in our DFT code. If that leaves no O or no metal, the most changed one is added, which is that within 4 Å whose 1s level the defect moves most, up or down. In, Ga and Zn count as bonded to O within 2.65, 2.35 and 2.5 Å, and to H within 2.45, 2.2 and 2.25, and H to O within 1.3.", "film's_making": "The film is modelled by 8 cubic, periodic and stoichiometric cells of 168 atoms, with no surface and no hydrogen of their own. A learned potential cooled each from a melt, at 30 K/ps from 1,900 to 700 K, at no pressure. Most compositions were cooled more slowly, but those like this one then tend to crystallise. r²SCAN relaxed the cells to zero pressure, though a cube keeps a shear stress of about 1 GPa, and aged them: it put a vacancy (neutral, and +2) or a proton at each O, or a hydride beside each metal atom, relaxed, undid that and relaxed again, and kept any form that was over 0.04 eV lower with no O–O or metal–metal bond. A wider search can still find lower ones. A sputtered or ALD film isn't made so, and its structure may differ.", "known_errors": "Against PySCF's r²SCAN with all electrons in 11 small molecules, the gradients at In, Ga and Zn were on average 10 to 12% too small with the usual potentials, and 2 to 4% with semicore ones, which free the next s and p shells. With either they were about 4% too small at O, and 3% too large at H. In four cells of amorphous InGaZnO₄, semicore potentials raised In's by 10%, Ga's by 9% and Zn's by 4%. No value here is corrected for that. In five defects' cells with the usual potentials, a cutoff of 600 eV or four k-points moved an element's in r²SCAN by under 1% on average. No larger cell was tried, and no second code has repeated a film.", "lab_check": "Against seven measured couplings of Zn, Ga and O in crystalline oxides and hydroxides, r²SCAN's median miss was 20%, which misses our bar of 15%, LAK's 20% and HSE06's 18%. r²SCAN's were 20 to 26% too small at three Ga, 43% at the one Zn, and up to 17% too large at three O. With semicore potentials, which we tried afterwards, its median miss was 18%. We found none at In or H, or in a film.", "series": "Quadrupole couplings: oxygen vacancies in amorphous In–Zn oxide (In:Zn = 2:1)", "cell": {"name": "cell 1, site 102, from a later search", "atoms_with_no_defect": "In48 Zn24 O96", "side_Å": 13.05, "film's_density_g/cm³": 6.48}, "charge": "+2", "metals_about_the_vacant_site_in_the_perfect_film": "In3Zn", "atoms_within_4_Å_of_the_defect_or_described_below,_by_their_numbers_in_this_cell,_xyz_in_Å": "the vacant site: 0.00 0.00 0.00; O 110: 0.14 1.05 -1.36; Zn 58: -1.79 0.27 -0.91; In 35: 0.95 -2.03 0.83; In 6: 2.21 0.57 -0.98; O 79: 0.99 -0.46 2.26; In 26: -1.35 1.12 1.91; O 102: 0.71 -2.35 -1.20; O 149: -1.42 2.60 0.48; O 73: 2.86 -0.86 0.32; O 111: -2.92 0.18 0.72; O 104: -1.16 -2.65 1.05; O 163: 1.99 2.45 0.21; O 128: -2.36 -1.68 -1.30; In 23: 0.22 3.20 -0.74; O 88: -2.41 0.83 -2.65; O 99: -1.51 -0.40 3.36; O 98: 0.17 2.07 3.09; In 28: -1.10 -3.38 -1.12; In 19: -0.44 1.52 -3.39; O 137: 2.43 -0.66 -2.79; In 18: 3.10 -0.51 2.37; O 105: -0.35 -0.65 -3.91; In 13: -3.38 -2.07 0.52", "about_this_form": ["A wider search in r²SCAN has since found a lower form at this site and charge."], "nuclei": [{"nucleus": "¹⁷O of atom 110", "is": "the most changed O within 4 Å", "neighbours_(and_how_many_O_each_metal_has)": "Zn at 2.13 Å (4 O), In at 2.16 Å (6 O), In at 2.16 Å (5 O), In at 2.24 Å (6 O)", "from_the_defect_Å": 1.73, "in_the_perfect_film": "In at 2.03 Å (6 O), In at 2.07 Å (6 O), In at 2.13 Å (6 O)", "moved_from_there_Å": 1.38, "in_the_perfect_film_in_r²SCAN": {"C_Q_MHz": 3.75, "η": 0.35}, "C_Q_MHz": {"r²SCAN": 2.55, "LAK": 2.5, "HSE06": 2.58}, "η": {"r²SCAN": 0.33, "LAK": 0.33, "HSE06": 0.3}}, {"nucleus": "¹¹⁵In of atom 6", "is": "the most changed metal within 4 Å", "neighbours": "O at 2.04, 2.15, 2.16, 2.21 and 2.24 Å; nearest metal Zn at 3.15 Å", "from_the_defect_Å": 2.49, "in_the_perfect_film": "O at 2.05, 2.07, 2.21, 2.24, 2.29 and 2.42 Å; nearest metal Zn at 3.08 Å", "moved_from_there_Å": 0.12, "in_the_perfect_film_in_r²SCAN": {"C_Q_MHz": -327, "η": 0.12}, "C_Q_MHz": {"r²SCAN": -172, "LAK": -169, "HSE06": -184}, "η": {"r²SCAN": 0.35, "LAK": 0.34, "HSE06": 0.35}}], "other_atoms_within_4_Å": {"columns": "the atom (and its neighbours), its distance from the defect in Å, C_Q in MHz in the perfect film in r²SCAN, the same here in r²SCAN, LAK and HSE06, and η here in r²SCAN", "rows": ["Zn 58 (4 O) 2.03 -19.2 -20.7 -21.1 -21.5 0.57", "In 35 (5 O, was 6 O) 2.40 192 180 180 189 0.48", "O 79 (In3) 2.51 4.59 3.79 3.49 4.06 0.91", "In 26 (5 O, was 6 O) 2.60 201 368 364 388 0.47", "O 102 (In3) 2.73 -4.24 -5.00 -4.62 -5.27 0.82", "O 149 (In3) 3.00 4.06 4.24 3.93 4.50 0.26", "O 73 (In3) 3.00 -4.19 -4.18 -3.93 -4.44 0.38", "O 111 (In3Zn) 3.01 -3.55 -3.52 -3.45 -3.59 0.71", "O 104 (In3Zn2) 3.07 1.96 -2.51 -2.40 -2.68 0.71", "O 163 (In3Zn) 3.17 -1.42 1.44 1.30 1.61 0.90", "O 128 (In3Zn) 3.18 3.01 3.06 2.82 3.27 0.90", "In 23 (6 O) 3.29 -193 -95 -94 -99 0.63", "O 88 (In2Zn2) 3.68 1.44 -1.20 -1.11 -1.25 0.38", "O 99 (In3Zn) 3.70 2.72 2.57 2.45 2.64 0.29", "O 98 (In4) 3.72 2.88 -3.28 -3.10 -3.45 0.74", "In 28 (5 O) 3.73 -253 -247 -244 -263 0.23", "In 19 (6 O) 3.74 -247 -109 -107 -116 0.72", "O 137 (In3Zn) 3.76 -2.33 -1.71 -1.61 -1.83 0.64", "In 18 (5 O) 3.93 275 214 212 226 0.65", "O 105 (In4) 3.98 -1.96 -1.84 -1.70 -2.01 0.86", "In 13 (6 O) 4.00 225 -254 -253 -266 0.90"]}, "run_times": ["r²SCAN ground state, with core levels and field gradients, in VASP, 2 runs (167 to 168 atoms): 554 to 677 s each on 16 vCPUs (AMD EPYC, Intel Xeon).", "LAK ground state, with core levels and field gradients, in VASP (167 atoms): 657 s on 16 vCPUs (Intel Xeon).", "HSE06 ground state, with core levels and field gradients, in VASP (167 atoms): 2,744 s on 16 vCPUs (AMD EPYC)."]}